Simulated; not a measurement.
{"formula": "Y2CuZn5", "space_group": "Cmcm", "property": "plasma frequency and Fermi velocity", "method": {"name": "r²SCAN", "program": "The DFT code and BoltzTraP2 26.3.1", "known_error": "In our tests on 28 metals, its plasma frequencies missed the measured ones by 13% in the median and were mostly too high, most of all in the magnets Fe and FeSn, at 1.7 and 2.6 times the measured."}, "notes": ["BoltzTraP2 interpolated the bands from 918 irreducible k-points. The sums over the Fermi surface are at 300 K, without spin–orbit coupling. The plasma frequency is Drude's, unscreened. All electrons are taken to have one mean free path λ, which isn't calculated. Correlations that make electrons heavier are left out."], "values": {"plasma_frequency_eV": 3.76, "rms_fermi_velocity_1e5_m_per_s": 4.41, "resistivity_times_mean_free_path_1e-16_ohm_m2": 16.2, "lowest_plasma_frequency_eV": 2.67, "highest_plasma_frequency_eV": 4.63, "resistivity_times_mean_free_path_along_best_axis_1e-16_ohm_m2": 10.7, "resistivity_times_mean_free_path_along_worst_axis_1e-16_ohm_m2": 30.3}, "structure": {"cell": {"a": 4.212, "b": 15.777, "c": 8.763}, "sites": [["Y", "4a", 0, 0, 0], ["Y", "4c", 0, 0.1957, 0.25], ["Cu", "4c", 0, 0.5544, 0.25], ["Zn", "4c", 0, 0.4009, 0.25], ["Zn", "8f", 0, 0.188, 0.6071], ["Zn", "8f", 0, 0.353, 0.5238]], "relaxed_in": "r²SCAN", "starting_structure": "a calculated one from the Alexandria database"}, "ground_state": {"method": "r²SCAN", "program": "dft", "energy_above_hull_meV_per_atom": 57, "magnetic_order": "none"}, "notes_on_the_results": {"notes": ["The plasma frequency is 4.63 eV along a, 3.72 along c and 2.67 along b, with a root mean square of 3.76. On their own k-mesh, these sums have 0.51 states per eV and atom at the Fermi level.", "The resistivity times λ is 10.7 × 10⁻¹⁶ Ω m² along a, 17.0 along c and 30.3 along b, with a harmonic mean of 16.2."]}, "run_times": {"this_property": ["r²SCAN single point with band energies, 7 runs (16 atoms, 192 k-points): from 29 s (bands at 168 k-points) to 85 s (bands at 918 k-points) on 16 vCPUs (Intel Xeon), summing to 6.0 min.", "BoltzTraP2, band interpolation and Boltzmann transport, 4 runs (16 atoms, 11 bands): from 3 s (64 irreducible k-points) to 7 s (918 irreducible k-points) on 4 vCPUs (AMD EPYC), summing to 17 s.", "Together these used 96 vCPU-minutes."]}}